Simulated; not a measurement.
{"subject": "ZnTe with As on 6.25% of the Te sites (1.1×10²¹ cm⁻³)", "series": ["Dopants on 6.25% of the Te sites of ZnTe (1.1×10²¹ cm⁻³)", "As on Te in ZnTe"], "host": {"name": "ZnTe", "space_group": "F-43m", "conventional_vectors_ang": {"a": [6.081, 0.0, 0.0], "b": [0.0, 6.081, 0.0], "c": [0.0, 0.0, 6.081]}, "about": "Its lattice was relaxed beforehand in our DFT code, with r²SCAN+rVV10.", "conduction_edge_at": "Γ", "valence_edge_at": "Γ"}, "cell": {"about": "One neutral dopant in a periodic cell with the undoped lattice, so the dopants form an ordered array, all of them substitutional, with no pairs, clusters or compensating defects. It doesn't show whether so much can be dissolved, or how much of it would be active in a real sample. In particular, one neutral dopant can't form a negative DX centre by taking another's electron.", "formula": "Zn16Te15As", "nearest_dopants_apart_ang": 10.5, "vectors_ang": [[-6.081, 6.081, 6.081], [6.081, -6.081, 6.081], [6.081, 6.081, -6.081]]}, "structure": {"method": "r²SCAN in VASP 6.6.1 (our patched build), on a k-mesh of 3×3×3, through Γ, with our own optimiser. PBEsol first relaxed 6 starts with no symmetry in a cell of 64 atoms: the dopant on its site, with its neighbours moved out or in, with a bond broken in either of two ways, and shaken. r²SCAN then relaxed the lowest few there, each with the symmetry that it nearly had, and the best once more with no symmetry and a bond stretched. The lowest, and up to three others that might be lower at this concentration, were then relaxed in this cell. A form with less symmetry is taken only if it's lower by about 0.03 eV. In r²SCAN, a dopant whose valence differs from the replaced atom's began with a moment, and unless one is given lost it, or was lower without it. A hybrid's own relaxation, which wasn't run, might trap a carrier that this leaves free.", "site": "Te site, beside 4 Zn", "point_group": "-43m", "keeps_the_site's_symmetry": true, "dopant's_move_ang": 0.0, "bonds_ang": ["Zn 2.408", "Zn 2.408", "Zn 2.408", "Zn 2.408"], "the_replaced_atom's_bonds_ang": ["Zn 2.633", "Zn 2.633", "Zn 2.633", "Zn 2.633"], "atoms_near_the_dopant_ang": ["As 0.000 0.000 0.000", "Zn -1.390 1.390 1.390", "Zn -1.390 -1.390 -1.390", "Zn 1.390 -1.390 1.390", "Zn 1.390 1.390 -1.390"]}, "lattice_strain": {"method": "r²SCAN in VASP 6.6.1 (our patched build): the doped cell's stress, less the undoped cell's and corrected for the plane waves' cutoff and the forces left on its atoms, over the host's stiffness. This is the strain that would free the cell, to first order, averaged over the dopant's orientations. It includes the free carriers' own effect. The bands below are at the undoped lattice, and the gap's further change is the undoped host's under this strain, in r²SCAN.", "known_error": "Against measured lattices, for 17 dopants in Si, Ge, diamond, GaAs, GaSb and two oxides, the median error in the strain over the dopants' density was 0.25 Å³, or 9%, with every sign right, which passed our check. In those oxides, Nb's in SrTiO₃ was 1% too large, and Sn's in In₂O₃ 37% too small. It has no layered host.", "mean_linear_strain_percent": -0.548, "linear_strain_over_the_dopants'_density_ang3": -4.93, "gap's_further_change_eV": 0.084}, "bands": {"method": "Each method is a self-consistent run in VASP 6.6.1 (our patched build) on the structure above, with a Gaussian smearing of 0.08 eV and no spin–orbit coupling. Our own script unfolds its orbitals by projecting them on the host's Bloch states. A doped cell's band edge is where most of the weight of the host's edge state has gone, so the dopant's own states may lie in the gap beyond it. Where the dopant splits degenerate states, an edge or valley is the mean of those that fold onto one k-point of the cell. Changes are from the same cell with no dopant, and an edge's own shift is against the mean potential at the cores of the host's atoms beyond the dopant's neighbours. A share on an atom is that of the weight within all the atoms' spheres. Carriers count as free where over half of their orbital (or 35%, if that gives a whole number of them) lies on the host's few states nearest the edge, or nearly all on its nearest dozen, and the edge itself holds some. Two filled orbitals that share one such state evenly count as one. The plane waves reach 430 eV, with the PAW files As_GW, Te_GW and Zn_GW. The undoped host's Fermi surface for that many carriers comes from fine k-meshes of its primitive cell, in the same method, at 0 K, and gives the rigid bands' values. The unfolded band's shift and slope at 4 pairs of k-points then give the values with the dopant, and those with the same carriers in a uniform background in its place. Those points lie away from the array's Bragg planes, on HSE06's surface for the nearest of 0.5, 1, 2 or 3 carriers in the cell. An ordered array also slows an orbital just by mixing in the host's states that it folds nearby, as a random alloy wouldn't. So the slope is divided by that which the same mixture of up to 14 of the nearest would have in the rigid bands. The Fermi level and the edges keep the array's repulsion between those states, except among nearly level ones, whose mean is taken. The optical mass is ne²/ε₀ωp², with ωp unscreened, so a measured plasma edge lies lower by about √ε∞. It has no enhancement by phonons. None of these functionals has the carriers' dynamical screening, which narrows a real doped crystal's gap, and only the hybrid has part of their exchange. The absorption edge is the lowest vertical transition that the carriers don't block, whether or not it's allowed, with no excitons or band tails. The band that holds no carriers is taken to shift as its edge does. The array folds host states near the valence edge onto each other, and the dopant's self-consistent potential mixes them. The scattering potential is the root-mean-square matrix element between those that first become nearly level, about 0.23 eV from the edge and 0.73 Å⁻¹ apart, times the cell's volume. Where a second band is nearly level at the same wavevector, the mean includes the element with it too, which may be zero by symmetry. In the Born approximation the rate of scattering between them goes as its square. It isn't a mobility, and says nothing of scattering between other states. It's left out where the dopant mixes them strongly with further levels.", "known_error": "The masses missed our check against measured plasma energies: for 10 pairs of host and dopant, HSE06's median error was 32%, and the meta-GGAs' 19 to 34%. In HSE06, Mo in In₂O₃ got no mass, and counts as a miss. P in Ge was within 1%, Sn in In₂O₃ about 10% too light, C in GaAs 45% too heavy, and Nb in SrTiO₃ 65% too light. Two labs' masses for Al in ZnO themselves differ by a factor of 1.8. The rise of the absorption edge, or of the Fermi level over the valence edge, missed our check: for 10 donors in oxides and GaN, HSE06's was always above the measured one, by a median of 0.24 eV, or 82%, and the meta-GGAs' by 0.23 to 0.29 eV. It had the right order in 39 of the 41 pairs of one lab's samples that differ by over 0.05 eV. The gap's narrowing by carriers missed our check: for Si in β-Ga₂O₃ and Zn in GaAs, HSE06 gave only about 12% of that inferred from measurements, and the meta-GGAs about 5%. In our tests on F in ZnO and Al in Si, a cutoff of 620 eV with finer grids moved the meta-GGAs' change of gap, Fermi level and mass by at most 1%. For Al in 54 atoms of Si, a finer k-mesh moved HSE06's by 3%, 1% and under 1%. The array's shape matters. For 147 dopants in two shapes of cell, scaled to one concentration, r²SCAN's change of gap differed by a median of 0.012 eV (28% of it), and for one in ten by over 0.04 eV, or more than its own size. Between two shapes of cell, for 120 donors and acceptors in r²SCAN, the dopant's effect on the Fermi level differed by a median of 0.006 eV (2% of its depth), and for one in ten by over 0.04 eV (9%). Its effect on the mass differed by under 4% of the mass for nine in ten. ", "HSE06, a screened hybrid": {"k_mesh": "2×2×2, shifted off Γ", "spin": "It was run without spin.", "outcome": "Each dopant gives 1 free hole to the host's valence band, or 1.1×10²¹ cm⁻³.", "undoped_gap_eV": 2.283, "gap_change_eV": -0.128, "conduction_edge": {"shift_eV": 0.004, "weight_kept_percent": 99, "on_the_dopant_percent": 3.5}, "valence_edge": {"shift_eV": 0.132, "weight_kept_percent": 97, "on_the_dopant_percent": 6.5}, "next_valleys": [{"band": "conduction", "at": "L", "from_the_edge_when_undoped_eV": 0.398, "change_eV": 0.047}], "free_holes": {"with_the_dopant": {"fermi_level_below_the_valence_edge_eV": 0.24, "fermi_level_below_the_conduction_edge_eV": 2.395, "absorption_edge's_rise_eV": 0.301, "optical_mass_in_electron_masses": 0.523, "unscreened_plasma_energy_eV": 1.71}, "undoped_in_a_uniform_background": {"gap_change_eV": -0.01, "fermi_level_below_the_valence_edge_eV": 0.26, "absorption_edge's_rise_eV": 0.44, "optical_mass_in_electron_masses": 0.527, "unscreened_plasma_energy_eV": 1.71}, "undoped_with_rigid_bands": {"fermi_level_below_the_valence_edge_eV": 0.255, "absorption_edge's_rise_eV": 0.445, "optical_mass_in_electron_masses": 0.527, "unscreened_plasma_energy_eV": 1.71, "states_at_the_fermi_level_per_eV_cm3": 6.8e+21}}, "band_at_the_fermi_surface": {"slope_over_the_undoped_band's": 1.01, "at_each_pair_of_k_points": [1.01, 1.01, 1.01, 1.0], "with_only_the_seven_nearest_put_down_to_the_array": 1.0, "with_the_array's_own_slowing": 0.97, "weight_kept_percent": 88, "on_the_dopant_percent": 8.6, "mostly_in_its_shell": "p", "on_the_replaced_atom_when_undoped_percent": 5.3}, "scattering_potential_for_holes_eV_ang3": 69.0}, "r²SCAN, a meta-GGA": {"k_mesh": "6×6×6, shifted off Γ", "spin": "It was run without spin.", "outcome": "Each dopant gives 1 free hole to the host's valence band, or 1.1×10²¹ cm⁻³.", "undoped_gap_eV": 1.86, "gap_change_eV": -0.095, "conduction_edge": {"shift_eV": 0.02, "weight_kept_percent": 99, "on_the_dopant_percent": 3.4}, "valence_edge": {"shift_eV": 0.115, "weight_kept_percent": 96, "on_the_dopant_percent": 6.7}, "next_valleys": [{"band": "conduction", "at": "L", "from_the_edge_when_undoped_eV": 0.355, "change_eV": 0.044}], "free_holes": {"with_the_dopant": {"fermi_level_below_the_valence_edge_eV": 0.231, "fermi_level_below_the_conduction_edge_eV": 1.996, "absorption_edge's_rise_eV": 0.322, "optical_mass_in_electron_masses": 0.538, "unscreened_plasma_energy_eV": 1.69}, "undoped_in_a_uniform_background": {"gap_change_eV": 0.02, "fermi_level_below_the_valence_edge_eV": 0.25, "absorption_edge's_rise_eV": 0.457, "optical_mass_in_electron_masses": 0.541, "unscreened_plasma_energy_eV": 1.68}, "undoped_with_rigid_bands": {"fermi_level_below_the_valence_edge_eV": 0.252, "absorption_edge's_rise_eV": 0.438, "optical_mass_in_electron_masses": 0.536, "unscreened_plasma_energy_eV": 1.69, "states_at_the_fermi_level_per_eV_cm3": 7e+21}, "rigid_bands'_change_with_spin_orbit_coupling": {"fermi_level's_depth_eV": 0.173, "optical_mass_percent": 22}}, "band_at_the_fermi_surface": {"slope_over_the_undoped_band's": 1.0, "at_each_pair_of_k_points": [1.0, 1.0, 1.0, 0.99], "with_only_the_seven_nearest_put_down_to_the_array": 0.99, "with_the_array's_own_slowing": 0.95, "weight_kept_percent": 87, "on_the_dopant_percent": 8.8, "mostly_in_its_shell": "p", "on_the_replaced_atom_when_undoped_percent": 5.2}, "scattering_potential_for_holes_eV_ang3": 68.0}, "TASK, a meta-GGA made for band gaps": {"k_mesh": "6×6×6, shifted off Γ", "spin": "It was run without spin.", "outcome": "Each dopant gives 1 free hole to the host's valence band, or 1.1×10²¹ cm⁻³.", "undoped_gap_eV": 2.618, "gap_change_eV": -0.091, "conduction_edge": {"shift_eV": 0.039, "weight_kept_percent": 99, "on_the_dopant_percent": 3.4}, "valence_edge": {"shift_eV": 0.13, "weight_kept_percent": 96, "on_the_dopant_percent": 7.0}, "next_valleys": [{"band": "conduction", "at": "L", "from_the_edge_when_undoped_eV": 0.263, "change_eV": 0.041}], "free_holes": {"with_the_dopant": {"fermi_level_below_the_valence_edge_eV": 0.235, "fermi_level_below_the_conduction_edge_eV": 2.762, "absorption_edge's_rise_eV": 0.316, "optical_mass_in_electron_masses": 0.535, "unscreened_plasma_energy_eV": 1.69}, "undoped_in_a_uniform_background": {"gap_change_eV": 0.024, "fermi_level_below_the_valence_edge_eV": 0.257, "absorption_edge's_rise_eV": 0.453, "optical_mass_in_electron_masses": 0.536, "unscreened_plasma_energy_eV": 1.69}, "undoped_with_rigid_bands": {"fermi_level_below_the_valence_edge_eV": 0.258, "absorption_edge's_rise_eV": 0.43, "optical_mass_in_electron_masses": 0.532, "unscreened_plasma_energy_eV": 1.7, "states_at_the_fermi_level_per_eV_cm3": 6.8e+21}}, "band_at_the_fermi_surface": {"slope_over_the_undoped_band's": 0.99, "at_each_pair_of_k_points": [0.99, 1.0, 0.99, 0.99], "with_only_the_seven_nearest_put_down_to_the_array": 0.99, "with_the_array's_own_slowing": 0.94, "weight_kept_percent": 86, "on_the_dopant_percent": 9.4, "mostly_in_its_shell": "p", "on_the_replaced_atom_when_undoped_percent": 5.1}, "scattering_potential_for_holes_eV_ang3": 75.0}, "LAK, a meta-GGA made for gaps and bonding": {"k_mesh": "6×6×6, shifted off Γ", "spin": "It was run without spin.", "outcome": "Each dopant gives 1 free hole to the host's valence band, or 1.1×10²¹ cm⁻³.", "undoped_gap_eV": 2.134, "gap_change_eV": -0.1, "conduction_edge": {"shift_eV": 0.021, "weight_kept_percent": 99, "on_the_dopant_percent": 3.3}, "valence_edge": {"shift_eV": 0.121, "weight_kept_percent": 96, "on_the_dopant_percent": 6.8}, "next_valleys": [{"band": "conduction", "at": "L", "from_the_edge_when_undoped_eV": 0.256, "change_eV": 0.045}], "free_holes": {"with_the_dopant": {"fermi_level_below_the_valence_edge_eV": 0.232, "fermi_level_below_the_conduction_edge_eV": 2.266, "absorption_edge's_rise_eV": 0.316, "optical_mass_in_electron_masses": 0.545, "unscreened_plasma_energy_eV": 1.68}, "undoped_in_a_uniform_background": {"gap_change_eV": 0.005, "fermi_level_below_the_valence_edge_eV": 0.251, "absorption_edge's_rise_eV": 0.44, "optical_mass_in_electron_masses": 0.546, "unscreened_plasma_energy_eV": 1.68}, "undoped_with_rigid_bands": {"fermi_level_below_the_valence_edge_eV": 0.252, "absorption_edge's_rise_eV": 0.437, "optical_mass_in_electron_masses": 0.542, "unscreened_plasma_energy_eV": 1.68, "states_at_the_fermi_level_per_eV_cm3": 7e+21}}, "band_at_the_fermi_surface": {"slope_over_the_undoped_band's": 0.99, "at_each_pair_of_k_points": [0.99, 1.0, 0.99, 0.99], "with_only_the_seven_nearest_put_down_to_the_array": 0.99, "with_the_array's_own_slowing": 0.95, "weight_kept_percent": 87, "on_the_dopant_percent": 9.0, "mostly_in_its_shell": "p", "on_the_replaced_atom_when_undoped_percent": 5.1}, "scattering_potential_for_holes_eV_ang3": 68.0}, "agreement": "The methods agree on the number of free carriers. At the undoped lattice the gap narrows in HSE06, r²SCAN, TASK and LAK. Against the rigid bands', the optical mass changes by no more than 8% in HSE06, r²SCAN, TASK and LAK."}, "repeat_in_a_second_code": {"method": "This case was drawn to be run in PBEsol in both VASP and Quantum ESPRESSO 7.5 (PseudoDojo's norm-conserving potentials, at 90 Ry), on the same structure and k-points. That tests the programs and potentials, and not the functional or our unfolding, since both take VASP's weights. Nor are these strains predictions, as the atoms aren't at rest in PBEsol.", "gap_change_eV": {"VASP": -0.081, "Quantum ESPRESSO": -0.08, "difference_percent": 1}, "valence_band's_slope_over_the_undoped_one's": {"VASP": 0.998, "Quantum ESPRESSO": 0.999, "difference_percent": 0}, "scattering_potential_for_holes_eV_ang3": {"VASP": 63, "Quantum ESPRESSO": 62, "difference_percent": -2}, "linear_strain_over_the_dopants'_density_ang3": {"VASP": -4.59, "Quantum ESPRESSO": -4.74, "difference_percent": -3}}, "run_times": ["PBEsol bands of the doped cell in Quantum ESPRESSO (32 atoms): 896 s on 32 vCPUs (AMD EPYC).", "PBEsol bands of the undoped cell in Quantum ESPRESSO (32 atoms): 821 s on 32 vCPUs (AMD EPYC)."]}